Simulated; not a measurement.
{"formula": "Pd4Pt2Sn", "space_group": "C2/m", "property": "Mössbauer parameters", "of": {"nucleus": "119Sn"}, "method": {"name": "r²SCAN", "program": "dft", "known_error": "In our tests its isomer shifts missed 27 measured ones by 0.12 mm/s on average, and its splittings were typically a quarter off, and too large for tin(II)."}, "notes": ["The parameters are for atoms at rest. Velocities are for the γ ray of 23.87 keV. The splitting has the sign of eQVzz, for the excited level's tabulated quadrupole moment Q of −132 mb (Stone, IAEA, INDC(NDS)-0833, 2021).", "The isomer shift is against CaSnO₃ or SnO₂, from the density at the nucleus by a straight line that is fitted to the measured shifts of 27 sites. How well it ranks similar crystals hasn't been tested.", "Spin–orbit coupling is left out, which can move the gradients at and beside Pt and Sn. In our tests it moved some heavy elements' by next to nothing, and Bi's in Bi₂Se₃ by over half."], "values": {"sites": {"Sn": {"isomer_shift_mm_per_s": 1.36, "quadrupole_splitting_mm_per_s": 0.17, "Vzz_1e21_V_per_m2": -1.98, "asymmetry": 0.3, "Vzz_axis": "at 47° to its shortest bond (to Pd)"}}}, "structure": {"cell": {"a": 8.695, "b": 4.007, "c": 6.335, "beta": 99.03}, "sites": [["Pd", "4i", 0.2871, 0, 0.8563], ["Pd", "4i", 0.4283, 0, 0.2887], ["Pt", "4i", 0.1429, 0, 0.4299], ["Sn", "2a", 0, 0, 0]], "relaxed_in": "r²SCAN", "starting_structure": "a calculated one from the Alexandria database"}, "ground_state": {"method": "r²SCAN", "program": "dft", "energy_above_hull_meV_per_atom": 0, "magnetic_order": "none"}, "notes_on_the_results": {"notes": ["By Löwdin's projections, Sn's valence shell holds 1.31 s and 2.61 p electrons, of which the p orbital along the axis of Vzz holds 0.89 electrons, and the two across it 0.86 each on average. These counts move charge from anions to cations, so they compare only between sites with like neighbours, and to about 0.03 electron. In our tests an imbalance of under 0.2 electron followed the gradient poorly. In a few test crystals an s electron was worth about +3.6 mm/s of shift, and a p electron −0.4."]}, "run_times": {"this_property": ["r²SCAN single point with electric field gradients, 2 runs (7 atoms): 10 s (1,728 k-points) and 32 s (3,520 k-points) on 16 vCPUs (AMD EPYC).", "r²SCAN single point (7 atoms, 784 k-points): 45 s on 4 vCPUs (AMD EPYC).", "Together these used 14 vCPU-minutes."]}}